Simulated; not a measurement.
{"formula": "PtSbS", "space_group": "Pca2_1", "property": "Mössbauer parameters", "of": {"nucleus": "121Sb"}, "method": {"name": "r²SCAN", "program": "dft", "known_error": "In our tests its isomer shifts missed 16 measured ones by 0.5 mm/s on average, and its quadrupole couplings missed 83 measured ones of various elements, three of them Sb's, by 10% in the median."}, "notes": ["The parameters are for atoms at rest. Velocities are for the γ ray of 37.13 keV. The coupling is eQVzz, for the ground level's tabulated quadrupole moment Q of −543 mb (Stone, IAEA, INDC(NDS)-0833, 2021).", "The isomer shift is against InSb, from the density at the nucleus by a straight line that is fitted to the measured shifts of 16 sites. In our tests that line put InSb itself at +0.47 mm/s, and not at zero. How well it ranks similar crystals hasn't been tested.", "Spin–orbit coupling is left out, which can move the gradients at and beside Pt and Sb. In our tests it moved some heavy elements' by next to nothing, and Bi's in Bi₂Se₃ by over half."], "caution": "The crystal's structure or ground state is in some doubt; see the notes after the results.", "values": {"sites": {"Sb": {"isomer_shift_mm_per_s": -0.89, "quadrupole_coupling_mm_per_s": -10.99, "Vzz_1e21_V_per_m2": 25.1, "asymmetry": 0.33, "Vzz_axis": "towards a neighbouring S"}}}, "structure": {"cell": {"a": 6.131, "b": 6.088, "c": 6.715}, "sites": [["Pt", "4a", -0.0093, 0.2431, 0], ["Sb", "4a", 0.1093, 0.6332, 0.1297], ["S", "4a", 0.1363, 0.1258, 0.4336]], "relaxed_in": "r²SCAN", "starting_structure": "a calculated one from the Alexandria database"}, "ground_state": {"method": "r²SCAN", "program": "dft", "energy_above_hull_meV_per_atom": 37, "magnetic_order": "none"}, "notes_on_the_results": {"notes": ["By Löwdin's projections, Sb's valence shell holds 1.71 s and 2.99 p electrons, of which the p orbital along the axis of Vzz holds 0.80 electrons, and the two across it 1.09 each on average. These counts move charge from anions to cations, so they compare only between sites with like neighbours, and to about 0.03 electron. In our tests such counts followed large changes of a gradient, but not always those of about 10%. In a few test crystals an s electron was worth about −19 mm/s of shift, and a p electron +1.", "The remaining notes are on the crystal's structure and ground state.", "Another structure of this formula, one from the Materials Project in space group P2_13, lies 8 meV per atom below the crystal."]}, "run_times": {"this_property": ["r²SCAN single point with electric field gradients (12 atoms, 784 k-points): 20 s on 16 vCPUs (Intel Xeon).", "r²SCAN single point with electric field gradients (12 atoms, 320 k-points): 70 s on 4 vCPUs (Intel Xeon).", "r²SCAN single point (12 atoms, 320 k-points): 84 s on 4 vCPUs (Intel Xeon).", "Together these used 16 vCPU-minutes."]}}